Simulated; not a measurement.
{"formula": "Hf6FeZn5", "space_group": "Immm", "property": "magnetic ground state among collinear orders", "method": {"name": "r²SCAN", "program": "dft", "known_error": "On metals of V to Ni other than oxides and halides in our tests, it told rightly whether a magnet has a net moment or is an antiferromagnet in 82 of 96, made strong magnets' net moments 14% too large on average, and gave moments to 13 of 22 that have no magnetic order. Its competing phases and elements may have used any of our builds. Put on one zero, their energies agreed within 0.13 meV per atom in nine of ten, but about one magnetic run in fifty ended in another state."}, "notes": ["The moments are spins alone, and a site's is that within a sphere whose radius is about 0.4 of its atom's shortest bond.", "A label such as Hf1 counts that element's sites, in the structure's order.", "The values with spin–orbit coupling rest on a further run, with no atom moved and the spins started along c. All the others leave it out.", "The polarisation is averaged over about 0.1 eV.", "Moments that are too large can reverse the polarisation's sign, as they do in iron.", "r²SCAN puts the magnetic metals Cr, Fe and Co too low in energy beside many of their compounds, so one that has been made can seem unstable, most of all where that element is among its competing phases.", "In our tests r²SCAN made most magnetic metals' net moments too large, a few by over half. A weak moment can be several times too large, and even a large one may not be real."], "caution": "Some of these results are doubtful; see the notes after them.", "values": {"magnetic_order": "ferrimagnetic", "kind_of_order_is_decided_in_this_method": true, "net_moment_μB_per_formula_unit": 0.3, "magnetisation_T": 0.017, "site_moments_μB": {"Hf1": -0.18, "Hf2": -0.1, "Fe": 1.77}, "spin_polarisation_at_fermi_level_percent": 62, "with_spin_orbit": {"sizes_of_spin_moments_μB": {"Hf": 0.12, "Fe": 1.76}, "net_spin_moment_μB_per_formula_unit": 0.32}, "without_it_on_the_same_k_points": {"sizes_of_spin_moments_μB": {"Hf": 0.12, "Fe": 1.78}, "net_spin_moment_μB_per_formula_unit": 0.34}, "list_of_orders": [{"order": "parallel spins on Fe", "energy_meV_per_magnetic_atom": 0}, {"order": "spins opposed in none of the Fe–Fe pairs at 4.62 Å, half at 6.52 Å and 1/4 at 8.00 Å", "energy_meV_per_magnetic_atom": 17.6}, {"order": "spins opposed in none of the Fe–Fe pairs at 4.62 Å, none at 6.52 Å and all at 8.00 Å", "energy_meV_per_magnetic_atom": 26}, {"order": "spins opposed in none of the Fe–Fe pairs at 4.62 Å, all at 6.52 Å and half at 8.00 Å", "energy_meV_per_magnetic_atom": 27}, {"order": "spins opposed in all of the Fe–Fe pairs at 4.62 Å, none at 6.52 Å and half at 8.00 Å", "energy_meV_per_magnetic_atom": 50}]}, "structure": {"cell": {"a": 4.623, "b": 6.522, "c": 13.861}, "sites": [["Hf", "4g", 0, 0.2426, 0], ["Hf", "8l", 0, 0.2543, 0.3369], ["Fe", "2b", 0, 0.5, 0.5], ["Zn", "2c", 0.5, 0.5, 0], ["Zn", "4i", 0, 0, 0.171], ["Zn", "4j", 0.5, 0, 0.3328]], "relaxed_in": "r²SCAN", "starting_structure": "a guess, made by putting other elements into a known structure and scaling its cell"}, "ground_state": {"method": "r²SCAN", "program": "dft", "energy_above_hull_meV_per_atom": 31}, "notes_on_the_results": {"notes": ["By their coarse meshes of k-points, the list's energies can be several meV off.", "The sites' moments are largely cancelled by an opposed spin that is spread over the other atoms and between them.", "This is the lowest state found from 11 collinear starts. The list's distances and energies, per Fe, are from rougher runs with fewer k-points, on the structure relaxed from parallel spins. With the two compared states relaxed and with the full k-points, the best other state of short period whose large spins aren't parallel (spins opposed in none of the pairs at 4.62 Å, none at 6.52 Å and all at 8.00 Å) lies 25 meV per Fe higher. An order that turns over less often, as with two layers up and two down, or unevenly, as with one spin in four, lies closer to parallel spins, at +15.7 meV per Fe with the full k-points, but isn't counted as the best other state. The list leaves out further states, from +53 up."]}}